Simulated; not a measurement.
{"formula": "Hf2VFe3", "space_group": "R-3m", "property": "orbital make-up of the electronic states", "method": {"name": "r²SCAN, with Löwdin's projections of the states", "program": "our DFT code", "known_error": "In our tests on 61 crystals, our DFT code and VASP agreed within 0.05 eV on a centre and 1 point on a share nine times in ten, but another choice of orbitals often changes a share by 10 to 60% of itself, and typically moves a centre by 0.1 eV, or by 0.3 for an early metal's d and 0.7 for a metal's p."}, "notes": ["Our DFT code projects the states on free atoms' orbitals, made orthogonal by Löwdin's method, and our own script averages over energy, so counts and shares are approximate.", "A shell's centre is the mean energy of the middle 80% of its filled states, over all its element's atoms, and its marks are the means around their 10% and 90% points. Its count includes its share of the bonds, so a formally empty shell has one too.", "Energies are from the Fermi level, and states are counted down to −12 eV, or −17 for Hf 5d and V 3d. A shell may have gaps between its marks, so its centre is a mean and needn't be a level. Weight in a distant band can pull a mark far out, and the centre too.", "Densities of states are of both spins, and are converged to about 5%, except beside narrow peaks and in dips. Those at the Fermi level are averaged over about 0.1 eV, so beside a steep edge they take in its tail.", "The rest of the states lies in shells that aren't named, such as most elements' outer s, or in no orbital, as between the atoms. Most metals' empty p shells aren't projected on, so their neighbours' counts and shares take in part of that weight.", "These states are calculated without spin–orbit coupling, which would split Hf 5d.", "The remaining notes are on the crystal's structure and ground state.", "r²SCAN puts the magnetic metals Cr, Fe and Co too low in energy beside many of their compounds, so one that has been made can seem unstable, most of all where that element is among its competing phases.", "r²SCAN can give a metal moments that are too large, or that the real one lacks, and can choose the wrong order."], "values": {"filled_shells": {"Hf 5d": {"electrons_per_atom": 3.2, "centre_eV": -2.21, "lower_mark_eV": -4.4, "upper_mark_eV": -0.6}, "V 3d": {"electrons_per_atom": 3.9, "centre_eV": -2.02, "lower_mark_eV": -3.9, "upper_mark_eV": -0.6}, "Fe 3d": {"electrons_per_atom": 6.7, "centre_eV": -2.61, "lower_mark_eV": -4.2, "upper_mark_eV": -1.0}}, "states_at_the_fermi_level_per_eV_per_atom": 0.68, "mean_states_per_eV_per_atom_in_ranges_from_the_fermi_level": {"−1.5 to 0 eV": 1.05, "−0.3 to 0 eV": 0.67, "0 to 0.3 eV": 0.74, "0 to 1.5 eV": 1.16}, "shares_at_the_fermi_level_percent": {"Fe 3d": 37, "Hf 5d": 30, "V 3d": 19, "the rest": 14}, "states_at_the_fermi_level_per_eV_per_atom_of_its_element": {"Hf 5d": 0.61, "V 3d": 0.79, "Fe 3d": 0.5}}, "structure": {"cell": {"a": 5.034, "c": 12.189}, "sites": [["Hf", "6c", 0, 0, 0.375], ["V", "3a", 0, 0, 0], ["Fe", "9d", 0.5, 0, 0.5]], "relaxed_in": "r²SCAN", "starting_structure": "a calculated one from the Alexandria database"}, "ground_state": {"method": "r²SCAN", "program": "our DFT code", "energy_above_hull_meV_per_atom": 10, "magnetic_order": "ferrimagnetic"}, "notes_on_the_results": {"notes": ["Within 1.5 eV of the Fermi level the density of states, per eV and atom and averaged over about 0.1 eV, is highest (2.23) at the lower end of that range. Within 1.5 eV of the Fermi level it is lowest (0.41) at −0.60 eV."]}, "run_times": {"this_property": ["Our DFT code, r²SCAN single point with density of states (6 atoms, 9×9×9 k-mesh, 16×16×16 k-mesh for the density of states, spin-polarised): 36 s on 16 vCPUs (AMD EPYC)."]}}